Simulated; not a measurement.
{"formula": "AgPtTeO6", "space_group": "C2/c", "property": "orbital make-up of the electronic states", "method": {"name": "r²SCAN, with Löwdin's projections of the states", "program": "our DFT code", "known_error": "In our tests on 61 crystals, our DFT code and VASP agreed within 0.05 eV on a centre and 1 point on a share nine times in ten, but another choice of orbitals often changes a share by 10 to 60% of itself, and typically moves a centre by 0.1 eV, or by 0.3 for an early metal's d and 0.7 for a metal's p."}, "notes": ["Our DFT code projects the states on free atoms' orbitals, made orthogonal by Löwdin's method, and our own script averages over energy, so counts and shares are approximate.", "A shell's centre is the mean energy of the middle 80% of its filled states, over all its element's atoms, and its marks are the means around their 10% and 90% points. Its count includes its share of the bonds, so a formally empty shell has one too.", "What a shell has below the lowest energy that is counted, as in the 2s bands of N, O and F, is left out, so its count can be short.", "Energies are from the valence-band top, and states are counted down to −12 eV, or −17 for Te 5s. A shell may have gaps between its marks, so its centre is a mean and needn't be a level. Weight in a distant band can pull a mark far out, and the centre too.", "The shares of the highest filled and the lowest empty state are means over any states that are degenerate with them. Those within 0.3 eV can differ, since a flatter band nearby can outweigh that state.", "The rest of the states lies in shells that aren't named, such as most elements' outer s, or in no orbital, as between the atoms. Most metals' empty p shells aren't projected on, so their neighbours' counts and shares take in part of that weight.", "These states are calculated without spin–orbit coupling, which would split Pt 5d and Te 5p.", "The remaining notes are on the crystal's structure and ground state.", "r²SCAN can choose the wrong magnetic order, or give one to a crystal that really has none."], "caution": "The crystal's structure or ground state is in some doubt; see the notes after the results.", "values": {"filled_shells": {"Ag 4d": {"electrons_per_atom": 9.5, "centre_eV": -2.68, "lower_mark_eV": -4.8, "upper_mark_eV": -1.0}, "Pt 5d": {"electrons_per_atom": 7.5, "centre_eV": -3.97, "lower_mark_eV": -7.2, "upper_mark_eV": -0.6}, "Te 5s": {"electrons_per_atom": 0.8, "centre_eV": -10.18, "lower_mark_eV": -10.7, "upper_mark_eV": -4.8}, "Te 5p": {"electrons_per_atom": 1.3, "centre_eV": -6.26, "lower_mark_eV": -7.4, "upper_mark_eV": -2.6}, "O 2p": {"electrons_per_atom": 4.9, "centre_eV": -3.71, "lower_mark_eV": -7.0, "upper_mark_eV": -0.9}}, "shares_within_0.3_eV_of_the_valence_band_top_percent": {"O 2p": 54, "Pt 5d": 24, "Ag 4d": 17, "Te 5p": 1, "the rest": 3}, "shares_within_0.3_eV_of_the_conduction_band_bottom_percent": {"O 2p": 42, "Ag 4d": 39, "Pt 5d": 11, "Te 5p": 2, "Te 5s": 1, "the rest": 5}, "shares_of_the_highest_filled_state_percent": {"O 2p": 52, "Pt 5d": 24, "Ag 4d": 19, "Te 5p": 2, "the rest": 3}, "shares_of_the_lowest_empty_state_percent": {"Ag 4d": 44, "O 2p": 42, "Pt 5d": 6, "Te 5s": 1, "Te 5p": 1, "the rest": 5}}, "structure": {"cell": {"a": 5.298, "b": 8.891, "c": 9.653, "beta": 95.99}, "sites": [["Ag", "4a", 0, 0, 0], ["Pt", "4e", 0, 0.3301, 0.25], ["Te", "4e", 0, 0.6638, 0.25], ["O", "8f", 0.118, 0.4991, 0.6407], ["O", "8f", 0.1608, 0.1855, 0.6392], ["O", "8f", 0.1728, 0.1797, 0.1353]], "relaxed_in": "r²SCAN", "starting_structure": "a calculated one from the Alexandria database"}, "ground_state": {"method": "r²SCAN", "program": "our DFT code", "energy_above_hull_meV_per_atom": 0, "magnetic_order": "antiferromagnetic"}, "notes_on_the_results": {"notes": ["The remaining notes are on the crystal's structure and ground state.", "The crystal's relaxation began in space group P-31c with 18 atoms in the primitive cell, and didn't keep that symmetry.", "Without a U, the gap in r²SCAN of a compound with moments on an open d shell can be several times too narrow."]}, "run_times": {"this_property": ["Our DFT code, r²SCAN single point with density of states (18 atoms, 147 k-points, 864-point k-mesh for the density of states, spin-polarised): 2.0 min on 16 vCPUs (AMD EPYC)."]}}